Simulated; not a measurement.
{"formula": "EuTiSiO5", "space_group": "C2/c", "property": "band gap", "method": {"name": "HSE06, without phonons or spin–orbit coupling", "program": "our DFT code", "known_error": "In our tests on three rock-salt chalcogenides of divalent europium, HSE06's gap was 1 to 1.5 eV narrower than the measured one, and we have no test on its other compounds."}, "notes": ["The least direct gap is taken within one spin.", "With divalent europium this gap depends on the code: VASP's is usually about 0.3 eV narrower than our DFT code's.", "HSE06 with spin–orbit coupling isn't set up here for magnets.", "Coordinates of k are in the reciprocal axes of the conventional cell.", "The remaining notes are on the crystal's structure and ground state.", "r²SCAN can make the volume of a compound of divalent Eu 5% too small.", "r²SCAN puts europium's filled 4f states too high, so the real gap may be much wider than r²SCAN's.", "r²SCAN can choose the wrong magnetic order, or give one to a crystal that really has none."], "values": {"band_gap_eV": 0.67, "gap_type": "indirect, but nearly direct", "valence_top_at": "zone-boundary point k = (0, 1, 0)", "conduction_bottom_at": "Γ", "least_direct_gap_eV": 0.7, "least_direct_gap_at": "Γ", "band_gap_with_spin_orbit_eV": null}, "structure": {"cell": {"a": 6.658, "b": 8.908, "c": 7.076, "beta": 113.39}, "sites": [["Eu", "4e", 0, 0.332, 0.25], ["Ti", "4a", 0, 0, 0], ["Si", "4e", 0, 0.6832, 0.25], ["O", "4e", 0, 0.0669, 0.25], ["O", "8f", 0.0982, 0.2122, 0.6159], ["O", "8f", 0.1846, 0.4289, 0.9095]], "relaxed_in": "r²SCAN", "starting_structure": "a guess, made by putting other elements into another crystal's structure, and relaxing or resizing it with learned potentials"}, "ground_state": {"method": "r²SCAN", "program": "our DFT code", "energy_above_hull_meV_per_atom": 0, "band_gap_eV": 0.11, "magnetic_order": "ferromagnetic"}, "notes_on_the_results": {"notes": ["Both edges belong to the majority spin."]}, "run_times": {"this_property": ["Our DFT code, HSE06 single point with band energies, 2 runs (16 atoms, 45 k-points, spin-polarised): 2.5 min (bands at 5 k-points) and 5.2 min (bands at 7 k-points) on 16 vCPUs.", "Our DFT code, PBEsol+U single point (16 atoms, 18 k-points, spin-polarised): 17 s on 4 vCPUs (Intel Xeon).", "Our DFT code, HSE06 single point (16 atoms, 45 k-points, spin-polarised): 3.4 min on 16 vCPUs (Intel Xeon).", "Together these used 3.0 vCPU-hours."]}}